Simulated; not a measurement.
{"formula": "TlAsSe2", "space_group": "P2_1/c", "property": "the gap and the moments in a hybrid functional", "method": {"name": "a hybrid functional, starting from the crystal as relaxed in r²SCAN+rVV10", "program": "dft", "settings": {"hybrid": "r2SCANh"}, "run_in": "r²SCANh", "as_run": ["The DFT code calculated the crystal as relaxed in r²SCAN+rVV10, with no atom moved, in r²SCANh, which has 10% exact exchange at every range, with the rest of exchange and correlation from r²SCAN."], "in_general": "Bands and any moments are made self-consistent in the hybrid from the ground state's magnetic order, with atoms held and without spin–orbit coupling. The less a crystal screens, the more exact exchange it needs. In our tests against 125 nonmagnetic solids' measured gaps, HSE06 was mostly nearer where PBE0 gave under 5 eV, which averaged 0.5 too wide. PBE0 was nearer above. Beyond 6.5 eV both fell short. The DFT code gives the levels and the moments, and our own scripts find the band edges among them.", "caveats": ["Spin–orbit coupling, which is left out, may narrow this gap. In our tests on 202 insulators with thallium, pooled over methods from PBE and r²SCAN to hybrids and G₀W₀, it took 0.15 eV off the gap in the median, and up to 1.0."]}, "notes": ["The DFT code calculated the crystal as relaxed in r²SCAN+rVV10, with no atom moved, in r²SCANh, which has 10% exact exchange at every range, with the rest of exchange and correlation from r²SCAN."], "structure": {"cell": {"a": 6.258, "b": 23.682, "c": 12.416, "beta": 107.32}, "sites": [["Tl", "4e", 0.0546, 0.1796, 0.2783], ["Tl", "4e", 0.1395, 0.5655, 0.6044], ["Tl", "4e", 0.1523, 0.0771, 0.6179], ["Tl", "4e", 0.3253, 0.172, 0.9959], ["As", "4e", 0.2198, 0.708, 0.0045], ["As", "4e", 0.3701, 0.6871, 0.7456], ["As", "4e", 0.4038, 0.5538, 0.3561], ["As", "4e", 0.4217, 0.0559, 0.3955], ["Se", "4e", -0.0013, 0.6866, 0.7598], ["Se", "4e", 0.1511, 0.6946, 0.478], ["Se", "4e", 0.2209, 0.0631, 0.1636], ["Se", "4e", 0.2255, 0.5638, 0.1488], ["Se", "4e", 0.3423, 0.044, 0.8705], ["Se", "4e", 0.3464, 0.5432, 0.8877], ["Se", "4e", 0.4344, 0.1929, 0.5485], ["Se", "4e", 0.4402, 0.7145, 0.2153]], "relaxed_in": "r²SCAN+rVV10", "starting_structure": "a measured one from the Crystallography Open Database"}, "values": {"band_gap_by_r²SCANh_in_eV": 1.57}, "notes_on_the_results": {"notes": ["Band gap (r²SCANh): 1.57 eV, direct, at a point near k = (0.5, 0.18, 0). Spin–orbit coupling, which is left out, may narrow this gap. In our tests on 202 insulators with thallium, pooled over methods from PBE and r²SCAN to hybrids and G₀W₀, it took 0.15 eV off the gap in the median, and up to 1.0. r²SCAN+rVV10's own gap is 1.16 eV, and direct. Here k is in the reciprocal axes of the conventional cell."]}, "run_times": {"this_calculation": ["r²SCANh single point with band energies (64 atoms, 6 k-points, bands at 2 k-points): 3.0 min on 32 vCPUs (Intel Xeon)."]}}